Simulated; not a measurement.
{"formula": "Sr2FeNbO6", "space_group": "P4/mmm", "property": "refractive index and optical absorption", "method": {"name": "r²SCAN+U by independent particles, moved to HSE06's gap, without excitons, local fields, phonons or spin–orbit coupling", "program": "dft", "known_error": "We have no test on magnets, and in our tests on 54 other crystals with direct gaps over 1.2 eV, it missed the refractive index measured below the gap by 3% on average."}, "notes": ["In a magnet one shift for all transitions is crude, and those within an ion's own shell, which colour many such crystals, are missing.", "The onsets share the error of HSE06's gap. In our tests on 44 magnetic insulators of 3d metals, HSE06 missed the measured gap, mostly an edge of absorption, by 0.7 eV on average, and was usually too wide.", "The remaining notes are on the crystal's structure and ground state.", "The crystal lies 25 meV per atom above another structure of this formula, one from OQMD in space group I4/m.", "In our tests on oxides, the gap in r²SCAN with a U missed measured ones by 0.5 eV on average, and was about as often too wide as too narrow.", "r²SCAN+U can choose the wrong magnetic order, or give one to a crystal that really has none."], "caution": "Some of these results are doubtful; see the notes after them.", "structure": {"cell": {"a": 5.63, "c": 3.992}, "sites": [["Sr", "2e", 0, 0.5, 0.5], ["Fe", "1a", 0, 0, 0], ["Nb", "1c", 0.5, 0.5, 0], ["O", "1b", 0, 0, 0.5], ["O", "1d", 0.5, 0.5, 0.5], ["O", "4j", 0.2547, 0.2547, 0]], "relaxed_in": "r²SCAN+U (U = 2.5 eV on Fe)", "starting_structure": "a calculated one from the Alexandria database"}, "values": {"refractive_index_at_long_wavelengths": 2.16, "electronic_permittivity": 4.68, "refractive_index_at_589_nm": 2.25, "refractive_index_at_589_nm_by_polarisation": {"across c": 2.24, "along c": 2.25}, "birefringence_at_long_wavelengths": 0.004, "birefringence_at_589_nm": 0.007, "abbe_number": 19, "onset_of_direct_absorption_at_1_per_μm_eV": 3.64, "onset_above_band_gap_eV": 0.56, "onset_of_direct_absorption_at_10_per_μm_eV": 4.12, "direct_absorption_at_589_nm_per_μm": 0, "efficiency_of_an_ideal_solar_cell_0.5_μm_thick_by_direct_absorption_percent": 0.7}, "ground_state": {"method": "r²SCAN+U", "program": "dft", "energy_above_hull_meV_per_atom": 25, "magnetic_order": "antiferromagnetic"}, "notes_on_the_results": {"notes": ["Every transition is moved up by 0.90 eV, which makes the least direct gap 3.21 eV, as in HSE06. The band gap in HSE06 is 3.08 eV, and without phonons nothing is absorbed between the two.", "The transition across r²SCAN+U's least direct gap is forbidden or nearly so: its Kane energy 2|p|²/m is under 0.01 eV. The first transition at that point whose mean Kane energy is 1 eV or more lies 1.34 eV higher.", "Direct absorption that is under 1 per μm, but can still matter in a thick piece, begins at the least direct gap of 3.21 eV.", "The polarisations' onsets lie close together: their spread, from where one reaches 1 per μm to where all do, is 0.01 eV.", "Up to 10 eV, the mean ε₂, smoothed by 0.1 eV, has peaks of 6.5 at 5.4 eV, 5.0 at 6.3 eV and 4.7 at 9.4 eV.", "Sunlight (AM1.5G) offers 1.5 mA/cm² above the band gap of 3.08 eV, of which a film 500 nm thick on a mirror, with no reflection at its front, absorbs 0.3 by direct transitions. With only the radiative loss of a perfect absorber with that gap, a film's efficiency would be 0.7%.", "The order of its spins splits polarisations that the given structure makes alike, so the spread of the onsets is unsure, and the birefringence may owe something to that order."]}, "run_times": {"this_property": ["HSE06 single point with band energies (20 atoms, 36 k-points, bands at 7 k-points, spin-polarised): 43 s on 16 vCPUs (AMD EPYC).", "r²SCAN+U single point with independent-particle optics (20 atoms, 160 k-points, 80-point k-mesh for the optics, 182 bands, k·p interpolation between the k-points, spin-polarised): 75 s on 16 vCPUs (AMD EPYC).", "r²SCAN+U single point with independent-particle optics (20 atoms, 160 k-points, 1 k-point for the optics, 68 empty bands, spin-polarised): 21 s on 16 vCPUs (AMD EPYC).", "Together these used 37 vCPU-minutes."]}}